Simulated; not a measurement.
{"formula": "IrSF", "space_group": "R3m", "property": "one free layer's structure and bands, and the energy to peel it off the crystal", "method": {"name": "r²SCAN+rVV10", "program": "dft", "known_error": "In our tests its exfoliation energies lay within the wide scatter of measurements for three crystals and 35% under the one measurement for a fourth, the gaps of 11 monolayers were on average a fifth narrower than tunnelling spectra give on a substrate (which itself narrows them), and the ionisation energies of three dichalcogenides were within 0.15 eV of the usual values on a substrate, so that with the narrow gaps their affinities came out 0.4 to 0.6 eV too large, while wide-gap BN's ionisation energy was 1.5 eV too small."}, "notes": ["A layer's two faces differ, and the crystal's layers all point one way, so the free layer's energy includes that of the field across it, which the crystal lacks.", "The layer is polar, so its ionisation energies and affinities are for its lower face and then its upper one, by the heights in its structure.", "The layer's values leave out spin–orbit coupling, which can narrow a gap by several tenths of an eV, and move its edges, where they have Ir states.", "The shortest contact between the crystal's layers is S–F.", "The layer was relaxed with about 14 Å of vacuum between its images, keeping its symmetry, and wasn't tested for distortions or unstable vibrations. Its cell is converged to about 0.3% by its stress, with any steps made between relaxations in fixed cells.", "The space group and the ground state are the bulk crystal's, as are the sizes of the errors in the later notes, though their warnings about the method hold for the layer too.", "The remaining notes are on the crystal's structure and ground state.", "In our tests on compounds of Rh, Ir, Pd, Pt or Au with oxygen or a halogen, the gap in r²SCAN+rVV10 was typically 30 to 50% narrower than HSE06's, which may itself be too wide.", "With spin–orbit coupling a gap in r²SCAN+rVV10 is usually too narrow, so it needn't be nearer the real one than the gap without."], "caution": "Some of these results are doubtful; see the notes after them.", "values": {"exfoliation_energy_meV_per_Å2": 23.6, "exfoliation_energy_meV_per_atom": 76, "exfoliation_energy_from_a_better_stacking_meV_per_Å2": 26.3, "layer_band_gap_eV": 2.19, "layer_gap_is_direct": false, "layer_least_direct_gap_eV": 2.57, "layer_valence_top_at": "a point 0.2 of the way from Γ to K", "layer_conduction_bottom_at": "a point 0.9 of the way from Γ to K", "layer_ionisation_energy_eV": [6.0, 6.93], "layer_electron_affinity_eV": [3.81, 4.74], "layer_step_in_vacuum_level_eV": 0.93, "layer_magnetic_order": "none", "layer_thickness_between_outermost_nuclei_Å": 2.32, "layer_strain_when_freed_percent": 0.0, "layer_spacing_in_the_crystal_Å": 4.89, "shortest_contact_between_layers_Å": 3.2}, "structure": {"free_layer": {"layer_group_in_its_standard_setting": "p3m1", "cell": {"a": 3.341, "b": 3.341, "gamma": 120.0}, "columns": ["element", "x", "y", "height_Å"], "atoms": [["Ir", 0.0, 0.0, -0.023], ["S", 0.3333, 0.6667, -1.158], ["F", 0.6667, 0.3333, 1.158]], "relaxed_in": "r²SCAN+rVV10"}, "bulk_crystal": {"cell": {"a": 3.341, "c": 14.657}, "sites": [["Ir", "3a", 0, 0, 0], ["S", "3a", 0, 0, 0.2557], ["F", "3a", 0, 0, 0.7481]], "relaxed_in": "r²SCAN+rVV10", "starting_structure": "a calculated one from the Alexandria database"}}, "ground_state": {"method": "r²SCAN+rVV10", "program": "dft", "energy_above_hull_meV_per_atom": 31, "magnetic_order": "none"}, "notes_on_the_results": {"notes": ["By an estimate from runs of rigid layers, the crystal would gain 2.6 meV/Å² by sliding its layers to another stacking.", "Where the edges lie is less sure than the gap, since other valleys may come close.", "The layer's gap in HSE06 isn't given, since that is set up only for a layer with a gap of its own whose two faces' vacuum levels differ by under 0.5 eV.", "In the DFT code's r²SCAN+rVV10, with no dipole correction, the layer's gap is 1.80 eV with spin–orbit coupling and 2.19 eV without. Without the dipole correction, the field of the layer's images can move both these results, so neither can be set against the 2.19 eV that it has with that correction.", "The gap with spin–orbit coupling isn't given as a value, since its run lacks a dipole correction."]}, "run_times": {"this_property": ["r²SCAN+rVV10 single point, 8 runs (3 atoms): from 4 s to 9 s (both of those: 294 k-points) on 4 vCPUs (AMD EPYC), summing to 51 s.", "r²SCAN+rVV10 relaxation in a fixed cell, 2 runs (3 atoms, 49 k-points, cell with vacuum, 5 steps): 9 s each on 4 vCPUs (AMD EPYC).", "r²SCAN+rVV10 single point with band energies, 4 runs (3 atoms, 49 k-points, cell with vacuum): from 6 s (bands at 47 k-points) to 13 s (bands at 70 k-points) on 4 vCPUs (AMD EPYC), summing to 38 s.", "r²SCAN+rVV10+SOC single point with band energies (3 atoms, 36 k-points, bands at 12 k-points, cell with vacuum): 7 s on 4 vCPUs (AMD EPYC).", "r²SCAN+rVV10+SOC single point with band energies (3 atoms, 36 k-points, with a search for the band edges over many further k-points, cell with vacuum): 7 s on 16 vCPUs (AMD EPYC).", "Together these used 9.5 vCPU-minutes."]}}